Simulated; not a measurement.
{"formula": "Na2Ga2GeS6", "space_group": "Fdd2", "property": "dielectric response", "method": {"name": "r²SCAN perturbation theory, at 0 K", "program": "dft", "known_error": "In our tests against measurements, in r²SCAN, electronic permittivities of main-group and closed-shell compounds were typically 4% too high (65 crystals), and static ones under 20 were 4% off (85, mostly measured at room temperature)."}, "notes": ["The indices and the reflectance, at normal incidence, hold well below the gap and above the vibrations, and the polarisability is by Clausius and Mossotti's relation. A single permittivity is a mean over directions, and the single index and the reflectance follow from the mean electronic permittivity. The principal indices are listed lowest first, and the birefringence is their spread.", "Tensors have x along a and y in the plane of a and b, and a Born tensor is that of the atom at its site's listed position, with a row for each direction of the field. An element's sites are numbered in the structure's order.", "The listed frequencies are harmonic, at Γ and transverse, with each degenerate set given once. Stability away from Γ wasn't calculated.", "The static permittivity is for a cell that keeps its shape, so it leaves out any part from a piezoelectric strain.", "The remaining notes are on the crystal's structure and ground state.", "The gap in r²SCAN is typically 20 to 30% too narrow, by our tests."], "caution": "Some of these results are doubtful; see the notes after them.", "values": {"static_permittivity": 8.36, "electronic_permittivity": 4.27, "ionic_permittivity": 4.08, "refractive_index": 2.07, "principal_refractive_indices": [1.994, 2.089, 2.117], "birefringence": 0.123, "reflectance_below_the_gap": 0.121, "electronic_polarisability_Å3_per_formula_unit": 32.5, "static_permittivity_tensor": [[7.78, 0, 0], [0, 10.8, 0], [0, 0, 6.48]], "electronic_permittivity_tensor": [[4.36, 0, 0], [0, 4.48, 0], [0, 0, 3.98]], "born_charges_e": [{"site": "Na", "mean": 1.23, "tensor": [[1.14, -0.09, -0.23], [0.04, 1.2, -0.03], [-0.04, -0.11, 1.34]]}, {"site": "Ga", "mean": 2.45, "tensor": [[2.73, 0.45, 0.5], [0.25, 2.72, -0.15], [0.58, 0.32, 1.91]]}, {"site": "Ge", "mean": 2.71, "tensor": [[2.75, -0.51, 0], [0.71, 3.19, 0], [0, 0, 2.19]]}, {"site": "S1", "mean": -1.64, "tensor": [[-1.38, 0.63, -0.01], [0.49, -2.1, -0.04], [0.15, -0.23, -1.46]]}, {"site": "S2", "mean": -1.74, "tensor": [[-2.23, 0.07, 0.67], [0.08, -1.35, -0.07], [0.59, -0.03, -1.64]]}, {"site": "S3", "mean": -1.65, "tensor": [[-1.64, 0.29, 0.48], [0.43, -2.07, -0.49], [0.39, -0.5, -1.25]]}], "infrared_active_frequencies_cm-1": [48, 49, 52, 73, 74, 75, 91, 93, 96, 108, 111, 118, 125, 128, 131, 137, 137, 149, 152, 153, 166, 168, 176, 177, 202, 204, 215, 223, 224, 297, 299, 306, 320, 323, 325, 336, 345, 347, 351, 362, 369, 381, 386, 388, 388, 410, 414], "permittivity_that_each_adds": [0.09, 0.0, 0.75, 0.1, 0.12, 0.09, 0.05, 0.01, 0.06, 0.02, 0.0, 0.0, 0.16, 0.0, 0.0, 0.0, 0.11, 0.03, 0.0, 0.05, 0.24, 0.08, 0.37, 0.01, 0.22, 0.25, 0.01, 0.02, 0.09, 0.1, 0.05, 0.0, 0.09, 0.13, 0.0, 0.08, 0.16, 0.1, 0.01, 0.15, 0.05, 0.01, 0.09, 0.06, 0.06, 0.01, 0.0], "other_optical_frequencies_cm-1": [38, 68, 100, 101, 120, 138, 155, 184, 200, 233, 319, 330, 337, 368, 376, 407], "highest_polar_longitudinal_frequency_cm-1": 417}, "structure": {"cell": {"a": 12.588, "b": 22.667, "c": 7.322}, "sites": [["Na", "16b", 0.0834, 0.2049, 0], ["Ga", "16b", 0.1092, 0.1171, 0.538], ["Ge", "8a", 0, 0, 0.2536], ["S", "16b", 0.0502, 0.4251, 0.5806], ["S", "16b", 0.0643, 0.3612, 0.0689], ["S", "16b", 0.1109, 0.2735, 0.6763]], "relaxed_in": "r²SCAN", "starting_structure": "a measured one from the Crystallography Open Database"}, "ground_state": {"method": "r²SCAN", "program": "dft", "energy_above_hull_meV_per_atom": 0, "magnetic_order": "none"}, "notes_on_the_results": {"notes": ["The k-mesh may be coarse for the vibrations. It wasn't refined further, since a small error in their forces would change the static permittivity by under 4%.", "Of the 4.08 that the ions add to the mean permittivity, 0.75 comes from the vibration at 52 cm⁻¹ (kinetic energy 58% Na, 23% S and 15% Ge) and 0.37 from that at 176 cm⁻¹ (45% S, 30% Ga and 17% Na). The polar vibrations' mean frequency, weighted by what each adds and taken over inverse squares, is 97 cm⁻¹. That leaves out those under 52 cm⁻¹, which together add only 0.09.", "The lowest optical vibration's kinetic energy is 54% Na and 34% S, and the highest one's 68% S and 31% Ge."]}, "run_times": {"this_property": ["r²SCAN DFPT Γ-point phonons, permittivity and Born charges with their ground state (22 atoms, 21 k-points, further k-points of its own for the field's response): 5.7 min on 4 vCPUs (AMD EPYC)."]}}